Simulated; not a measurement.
{"formula": "Tl4CdI6", "space_group": "P4/mnc", "property": "the gap and the moments in a hybrid functional", "method": {"name": "a hybrid functional, starting from the crystal as relaxed in r²SCAN+rVV10", "program": "dft", "settings": {"hybrid": "PBE0"}, "run_in": "PBE0", "as_run": ["The DFT code calculated the crystal as relaxed in r²SCAN+rVV10, with no atom moved, in PBE0, which has 25% exact exchange at every range, with the rest of exchange and correlation from PBE."], "in_general": "Bands and any moments are made self-consistent in the hybrid from the ground state's magnetic order, with atoms held and without spin–orbit coupling. The less a crystal screens, the more exact exchange it needs. In our tests against 125 nonmagnetic solids' measured gaps, HSE06 was mostly nearer where PBE0 gave under 5 eV, which averaged 0.5 too wide. PBE0 was nearer above. Beyond 6.5 eV both fell short. The DFT code gives the levels and the moments, and our own scripts find the band edges among them.", "caveats": ["Spin–orbit coupling, which is left out, may narrow this gap. In our tests on 202 insulators with thallium, pooled over methods from PBE and r²SCAN to hybrids and G₀W₀, it took 0.15 eV off the gap in the median, and up to 1.0."]}, "notes": ["The DFT code calculated the crystal as relaxed in r²SCAN+rVV10, with no atom moved, in PBE0, which has 25% exact exchange at every range, with the rest of exchange and correlation from PBE."], "values": {"band_gap_by_PBE0_in_eV": 3.23}, "structure": {"cell": {"a": 9.102, "c": 9.706}, "sites": [["Tl", "8g", 0.1457, 0.6457, 0.25], ["Cd", "2a", 0, 0, 0], ["I", "4e", 0, 0, 0.2933], ["I", "8h", 0.1417, 0.3122, 0]], "relaxed_in": "r²SCAN+rVV10", "starting_structure": "a measured one from the Crystallography Open Database"}, "notes_on_the_results": {"notes": ["Band gap (PBE0): 3.23 eV, direct, at Γ. Spin–orbit coupling, which is left out, may narrow this gap. In our tests on 202 insulators with thallium, pooled over methods from PBE and r²SCAN to hybrids and G₀W₀, it took 0.15 eV off the gap in the median, and up to 1.0. r²SCAN+rVV10's own gap is 2.32 eV, and direct."]}, "run_times": {"this_calculation": ["PBE0 single point with band energies (22 atoms, 3×3×3 k-mesh, bands at 5 k-points): 1.8 min on 32 vCPUs (AMD EPYC)."]}}